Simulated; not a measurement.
{"formula": "CaNi3AlB", "space_group": "P6/mmm", "property": "orbital make-up of the electronic states", "method": {"name": "r²SCAN, with Löwdin's projections of the states", "program": "our DFT code", "known_error": "In our tests on 61 crystals, our DFT code and VASP agreed within 0.05 eV on a centre and 1 point on a share nine times in ten, but another choice of orbitals often changes a share by 10 to 60% of itself, and typically moves a centre by 0.1 eV, or by 0.3 for an early metal's d and 0.7 for a metal's p."}, "notes": ["Our DFT code projects the states on free atoms' orbitals, made orthogonal by Löwdin's method, and our own script averages over energy, so counts and shares are approximate.", "A shell's centre is the mean energy of the middle 80% of its filled states, over all its element's atoms, and its marks are the means around their 10% and 90% points. Its count includes its share of the bonds, so a formally empty shell has one too.", "Energies are from the Fermi level, and states are counted down to −12 eV, or −17 for Al 3p and B 2p. A shell may have gaps between its marks, so its centre is a mean and needn't be a level. Weight in a distant band can pull a mark far out, and the centre too.", "Densities of states are of both spins, and are converged to about 5%, except beside narrow peaks and in dips. Those at the Fermi level are averaged over about 0.1 eV, so beside a steep edge they take in its tail.", "The rest of the states lies in shells that aren't named, such as most elements' outer s, or in no orbital, as between the atoms. Most metals' empty p shells aren't projected on, so their neighbours' counts and shares take in part of that weight.", "The empty d shell of Ca is projected on for the shares, and not for the counts.", "The d shell of Ca is wide enough to take in part of the neighbours' states, so its weight at the Fermi level can be too high."], "values": {"filled_shells": {"Ni 3d": {"electrons_per_atom": 8.9, "centre_eV": -2.39, "lower_mark_eV": -4.2, "upper_mark_eV": -1.3}, "Al 3p": {"electrons_per_atom": 2.6, "centre_eV": -3.26, "lower_mark_eV": -6.6, "upper_mark_eV": -0.8}, "B 2p": {"electrons_per_atom": 2.8, "centre_eV": -4.37, "lower_mark_eV": -6.5, "upper_mark_eV": -1.4}}, "states_at_the_fermi_level_per_eV_per_atom": 0.41, "mean_states_per_eV_per_atom_in_ranges_from_the_fermi_level": {"−1.5 to 0 eV": 0.59, "−0.3 to 0 eV": 0.29, "0 to 0.3 eV": 0.37, "0 to 1.5 eV": 0.43}, "shares_at_the_fermi_level_percent": {"Ni 3d": 62, "B 2p": 12, "Al 3p": 11, "Ca 3d": 4, "the rest": 10}, "states_at_the_fermi_level_per_eV_per_atom_of_its_element": {"Ca 3d": 0.1, "Ni 3d": 0.52, "Al 3p": 0.27, "B 2p": 0.31}}, "structure": {"cell": {"a": 5.209, "c": 6.61}, "sites": [["Ca", "1a", 0, 0, 0], ["Ca", "1b", 0, 0, 0.5], ["Ni", "6i", 0.5, 0, 0.3003], ["Al", "2c", "1/3", "2/3", 0], ["B", "2d", "1/3", "2/3", 0.5]], "relaxed_in": "r²SCAN", "starting_structure": "a calculated one, made by putting other elements into a structure from the Materials Project or the Crystallography Open Database and relaxing it with the learned potential PET-OMat"}, "ground_state": {"method": "r²SCAN", "program": "our DFT code", "energy_above_hull_meV_per_atom": 0, "magnetic_order": "none"}, "notes_on_the_results": {"notes": ["Within 1.5 eV of the Fermi level the density of states, per eV and atom and averaged over about 0.1 eV, is highest (2.47) at the lower end of that range. Within 1.5 eV of the Fermi level it is lowest (0.26) at −0.25 eV."]}, "run_times": {"this_property": ["Our DFT code, r²SCAN single point with density of states, 2 runs (12 atoms, 384 k-points, 2,250-point k-mesh for the density of states): 14 to 16 s each on 16 vCPUs (AMD EPYC).", "Of these, the runs added for the analysis of the shells (methods run: r²SCAN) used 3.7 vCPU-minutes.", "Of these, the runs added for the analysis of the Fermi level (methods run: r²SCAN) used 4.3 vCPU-minutes.", "A calculation may also rest on runs that weren't added for it."]}}